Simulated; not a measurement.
{"formula": "W2CuP3", "space_group": "C2/m", "property": "electric field gradients and quadrupole couplings", "method": {"name": "r²SCAN", "program": "dft", "known_error": "In our tests on 74 crystals, 83 quadrupole couplings of various elements lay typically 10% from the measured ones, and within 25% four times in five, though small ones can be far off."}, "notes": ["The gradients are for atoms at rest. Vzz is the tensor's principal value of largest size. A coupling is the size of eQVzz/h, for the isotope's tabulated quadrupole moment Q (Stone, IAEA, INDC(NDS)-0833, 2021). A site's number counts its element's sites in the structure's order.", "Spin–orbit coupling is left out, which can move the gradients at and beside W. In our tests it moved some heavy elements' by next to nothing, and Bi's in Bi₂Se₃ by over half.", "We haven't compared a gradient at W1 and W2 with measurement, so the known error doesn't cover it."], "caution": "Some of these results are doubtful; see the notes after them.", "values": {"sites": {"W1": {"Vzz_1e21_V_per_m2": 15.9, "asymmetry": 0.55}, "W2": {"Vzz_1e21_V_per_m2": -11.6, "asymmetry": 0.79}, "Cu1": {"Vzz_1e21_V_per_m2": -3.58, "asymmetry": 0.61, "Vzz_axis": "at 56° to its shortest bond (to P)", "isotope": "63Cu", "quadrupole_coupling_size_MHz": 19.0, "highest_NQR_line_MHz": 10.1}, "Cu2": {"Vzz_1e21_V_per_m2": -1.84, "asymmetry": 0.91, "Vzz_axis": "at 64° to its shortest bond (to P)", "isotope": "63Cu", "quadrupole_coupling_size_MHz": 9.8, "highest_NQR_line_MHz": 5.54}, "P1": {"Vzz_1e21_V_per_m2": -4.77, "asymmetry": 0.99}, "P2": {"Vzz_1e21_V_per_m2": -2.32, "asymmetry": 0.88}, "P3": {"Vzz_1e21_V_per_m2": -1.57, "asymmetry": 0.71}}}, "structure": {"cell": {"a": 12.714, "b": 3.305, "c": 8.55, "beta": 105.71}, "sites": [["W", "4i", 0.1723, 0, 0.8745], ["W", "4i", 0.3249, 0, 0.6314], ["Cu", "2a", 0, 0, 0], ["Cu", "2d", 0, 0.5, 0.5], ["P", "4i", 0.0201, 0, 0.3072], ["P", "4i", 0.3119, 0, 0.3412], ["P", "4i", 0.3693, 0, 0.9368]], "relaxed_in": "r²SCAN", "starting_structure": "a calculated one from the Alexandria database"}, "ground_state": {"method": "r²SCAN", "program": "dft", "energy_above_hull_meV_per_atom": 63, "magnetic_order": "none"}, "notes_on_the_results": {"notes": ["By Löwdin's projections, Cu1's d orbitals hold 9.64 electrons, and dxy + dx²−y² − (dxz + dyz)/2 − dz² is +0.03, with z along the axis of Vzz; Cu2's d orbitals hold 9.62 electrons, and dxy + dx²−y² − (dxz + dyz)/2 − dz² is +0.02, with z along the axis of Vzz. These counts move charge from anions to cations, so they compare only between sites with like neighbours, and to about 0.03 electron. A positive imbalance makes Vzz more positive, but uneven p orbitals, which aren't counted, often outweigh it.", "At W1, W2, P1, P2 and P3, a coarser mesh of k-points may change the gradient by up to a quarter, or by 0.04 × 10²¹ V/m² where it is small.", "Where the asymmetry is near 1, Vzz's sign and axis say little."]}, "run_times": {"this_property": ["r²SCAN single point with electric field gradients, 2 runs (12 atoms): 13 s (540 k-points) and 22 s (1,152 k-points) on 16 vCPUs (AMD EPYC).", "r²SCAN single point (12 atoms, 540 k-points): 21 s on 16 vCPUs (AMD EPYC).", "Together these used 15 vCPU-minutes."]}}